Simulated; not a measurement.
{"material": "amorphous SiO₂/largely crystalline HfO₂ with an oxide layer of 75% Ge and 25% Ta", "family": "dipole layers between amorphous silica and largely crystalline hafnia", "design": {"dopant": "Ta", "codopant": "Ge", "share": 75}, "added_cations_1e14_per_cm2": {"Ge": 5.44, "Ta": 1.81}, "method": "Learned potentials made this structure. NEP89 quenched the two films, and PET-MAD relaxed them, and then, with every mass set to 25 u, melted the middle of the stack at 5000 K, held it at 3200 K for 4.5 ps, cooled it to 1400 K in 9 ps and then to 100 K, and relaxed it. r²SCAN at 500 eV (PAW, Γ point, dipole correction) then relaxed it for up to 12 steps, towards 0.12 eV/Å. Atoms tagged 0 stayed where the potentials put them, and those tagged 2 moved as one body. The undoped stacks' and crystalline oxides' values were calculated beforehand in the DFT code, with the same PAW files. A threshold shift is the vacuum step of a blank, which is the same stack with a layer of HfO₂, less this stack's.", "check_against_measurements": "This method missed its check: for six elements, differences between mean shifts were 0.32 V off, where 0.25 was allowed and predicting no change gives 0.44. That supports a large change's direction, and not its size. The other quantities are unchecked. No measured shift was compared for Ge.", "limits": "There is no silicon channel, gate metal or fixed charge, and the layer was put at the interface by hand. The potentials have no explicit long-range electrostatics. PET-MAD's energies favour large dipoles more than r²SCAN's do, so it probably exaggerates differences between layers. The slab's free faces can set its gap. The melt's height is fixed by an assumed volume for each oxide, which the added thickness mostly repeats.", "note": "This is one small glass. Its step scatters from glass to glass by 0.6 to 1.2 V, depending on the layer, so only the mean of many is a prediction. A state's shares are as the DFT code divides it among the atoms, and another division would give other shares.", "zero_of_the_shifts": "The blank only adds HfO₂ to HfO₂, which should shift nothing, yet its vacuum step lies 0.26 ± 0.05 V from that of the stack with no layer, for an unknown cause. So the zero of these shifts is unsure by about that much, and those from the blank were mostly more negative than the measured ones. This layer's mean shift is negative from the blank and positive from the stack with no layer, so the calculation doesn't show which way it moves a threshold.", "threshold_shift_of_all_cells_V": {"mean": -0.209, "standard_error": 0.072, "cells": 126, "mean_from_the_stack_with_no_layer": 0.06}, "r2SCAN": {"vacuum_step_hafnia_less_silica_eV": -0.148, "slab_gap_eV": 3.669, "highest_filled_state_shares": {"O": 0.96, "Si": 0.0, "Hf": 0.02, "Ge": 0.02, "Ta": 0.0}, "lowest_empty_state_shares": {"O": 0.33, "Si": 0.0, "Hf": 0.06, "Ge": 0.01, "Ta": 0.6}, "threshold_shift_V": -1.221, "largest_force_left_eV_per_angstrom": 0.075, "dopants": {"Ge": {"effective_coordination_number": 3.97, "oxygen_bond_angstrom": 1.767, "share_of_its_oxygens_on_Si": 0.3, "share_of_its_oxygens_on_Hf": 0.45}, "Ta": {"effective_coordination_number": 5.64, "oxygen_bond_angstrom": 1.989, "share_of_its_oxygens_on_Si": 0.25, "share_of_its_oxygens_on_Hf": 0.67}}, "Si_O_Si_bridges": 43, "oxygens_on_one_Si": 9, "O_O_bonds": 0}, "structure_from_the_learned_potentials": {"cell_angstrom": [10.5, 10.5, 29.0], "elements": "O O Si O O O O Si Si O O Si O O O Si O O Si Si Si O O Si O O O Si O O Si Si O O O O O Si Si O O O Si Si O O Si O O Si O O O O O O O O O Si O Si Si O O O O Si Si O O Si Hf O O O Hf Hf O O O Hf O Hf O Hf Hf O O Hf Hf O O O O Hf O O O O Hf Hf O Hf Hf O O O O O O O O O Hf Hf Hf Hf O O O O O Hf O O Hf O O O O Hf O O O Hf Hf O O O Hf O O O O O O O O Ge Ta Ge O O O O O Ge Ge Ge O O O O Ge O O Ta O", "tags": "1000101110101100011011011111001100111011010100010001010111100101000010001122121211112122222221222112121221121122111212221221111111121222112212211111111111111111111111111", "positions_angstrom": [[7.988, 2.471, 12.568], [0.514, 7.755, 7.88], [7.578, 5.099, 5.919], [5.448, 2.96, 7.273], [0.337, 10.132, 10.49], [6.96, 9.418, 5.701], [0.755, 8.486, 15.987], [8.345, 2.813, 11.073], [2.685, 0.542, 9.299], [1.35, 4.02, 5.334], [1.714, 9.796, 12.74], [0.034, 3.964, 6.319], [1.377, 1.539, 9.211], [2.979, 1.592, 12.955], [3.249, 5.728, 5.565], [6.077, 6.374, 8.172], [7.47, 6.648, 5.345], [9.996, 6.117, 9.76], [0.025, 1.068, 9.89], [3.808, 7.034, 6.329], [8.698, 5.511, 14.008], [9.845, 2.19, 10.767], [5.039, 7.69, 5.5], [8.168, 8.709, 11.536], [1.592, 5.208, 11.586], [7.997, 9.754, 10.204], [7.438, 1.905, 10.008], [4.941, 5.22, 10.548], [6.71, 7.757, 7.605], [0.316, 5.029, 7.51], [7.668, 0.508, 9.275], [3.112, 0.091, 12.403], [4.504, 6.445, 7.703], [2.979, 3.756, 7.406], [9.48, 5.578, 12.531], [3.163, 0.144, 10.771], [5.598, 4.834, 11.96], [4.164, 3.02, 8.23], [8.964, 5.811, 10.993], [8.061, 7.183, 11.017], [4.05, 3.232, 5.082], [2.025, 6.105, 9.149], [5.555, 2.891, 5.666], [0.69, 9.081, 11.71], [9.461, 0.794, 8.513], [3.743, 1.508, 8.638], [9.966, 0.881, 6.983], [4.471, 9.904, 12.915], [0.534, 10.145, 6.671], [2.902, 4.169, 5.814], [2.411, 9.718, 8.41], [6.07, 6.054, 9.72], [6.595, 4.036, 5.154], [8.277, 4.362, 10.614], [0.008, 2.388, 6.706], [6.994, 9.15, 12.523], [5.891, 8.984, 14.945], [1.484, 6.691, 13.9], [1.487, 7.824, 11.08], [0.559, 6.25, 8.521], [9.084, 4.483, 5.753], [5.966, 9.855, 13.602], [1.488, 8.949, 7.324], [4.477, 3.94, 9.593], [8.576, 0.774, 6.173], [6.12, 1.372, 5.491], [6.996, 5.216, 7.454], [7.029, 0.372, 6.427], [2.226, 6.417, 10.722], [2.605, 8.134, 6.438], [6.599, 0.377, 8.052], [6.583, 7.89, 5.981], [5.221, 3.481, 16.267], [3.072, 8.997, 20.3], [6.509, 5.488, 23.91], [1.59, 0.24, 22.104], [4.291, 3.717, 19.82], [2.701, 8.987, 22.386], [0.381, 1.799, 19.952], [9.367, 3.738, 21.906], [8.504, 9.392, 16.827], [1.623, 5.446, 18.387], [7.211, 6.093, 13.746], [9.54, 3.776, 19.775], [4.067, 1.99, 23.874], [1.826, 8.815, 17.634], [0.115, 0.236, 23.491], [4.12, 0.24, 21.91], [9.316, 1.989, 23.866], [2.704, 1.989, 22.395], [7.951, 5.487, 22.382], [9.314, 5.492, 23.862], [6.511, 8.983, 23.911], [5.417, 1.898, 20.08], [1.258, 1.988, 23.918], [5.366, 0.234, 23.495], [4.118, 3.737, 21.911], [0.303, 9.145, 19.546], [9.1, 1.285, 15.259], [6.836, 3.735, 22.103], [4.194, 7.26, 19.817], [5.364, 7.234, 23.489], [0.542, 3.532, 18.259], [5.365, 3.736, 23.496], [7.953, 1.986, 22.388], [8.229, 5.427, 20.278], [2.95, 5.38, 20.235], [1.587, 3.738, 22.105], [2.951, 7.119, 18.297], [5.53, 8.781, 19.725], [9.365, 7.236, 21.899], [6.837, 0.236, 22.101], [0.215, 5.46, 19.913], [0.639, 0.461, 17.362], [6.956, 2.0, 18.643], [0.112, 3.737, 23.494], [7.065, 8.913, 18.187], [2.701, 5.489, 22.388], [1.257, 5.49, 23.912], [9.369, 0.241, 21.903], [0.495, 7.166, 18.173], [4.115, 7.235, 21.904], [6.51, 1.984, 23.915], [4.438, 0.065, 19.746], [5.611, 3.501, 18.268], [2.91, 0.346, 18.356], [9.648, 0.175, 19.864], [8.204, 2.035, 20.314], [2.874, 2.094, 20.247], [8.145, 7.105, 18.352], [6.035, 0.218, 18.26], [0.112, 7.237, 23.486], [8.232, 9.104, 20.078], [1.584, 7.238, 22.094], [4.067, 8.985, 23.861], [7.951, 8.986, 22.38], [6.954, 5.454, 18.293], [8.746, 1.006, 18.189], [6.835, 7.237, 22.093], [1.259, 8.984, 23.911], [9.667, 7.267, 19.687], [9.316, 8.988, 23.856], [4.066, 5.49, 23.866], [2.996, 3.545, 18.219], [1.184, 3.576, 13.943], [5.443, 5.608, 19.623], [5.77, 7.631, 17.314], [5.93, 3.643, 14.336], [9.661, 8.829, 12.222], [0.648, 6.822, 15.484], [1.762, 1.991, 18.623], [2.812, 2.856, 14.127], [1.464, 5.561, 16.374], [4.629, 6.486, 14.613], [6.782, 2.236, 16.337], [6.523, 0.824, 13.952], [3.5, 4.437, 13.541], [5.623, 5.306, 13.684], [9.467, 0.332, 16.693], [1.83, 5.11, 13.313], [3.515, 2.537, 15.647], [6.145, 5.193, 16.509], [9.485, 6.43, 15.074], [8.6, 3.993, 14.588], [4.847, 7.843, 15.79], [3.392, 8.656, 16.289], [3.819, 6.358, 10.908], [7.656, 2.314, 14.517], [8.159, 3.799, 18.305]]}, "structure_after_r2SCAN": {"cell_angstrom": [10.5, 10.5, 29.0], "elements": "O O Si O O O O Si Si O O Si O O O Si O O Si Si Si O O Si O O O Si O O Si Si O O O O O Si Si O O O Si Si O O Si O O Si O O O O O O O O O Si O Si Si O O O O Si Si O O Si Hf O O O Hf Hf O O O Hf O Hf O Hf Hf O O Hf Hf O O O O Hf O O O O Hf Hf O Hf Hf O O O O O O O O O Hf Hf Hf Hf O O O O O Hf O O Hf O O O O Hf O O O Hf Hf O O O Hf O O O O O O O O Ge Ta Ge O O O O O Ge Ge Ge O O O O Ge O O Ta O", "tags": "1000101110101100011011011111001100111011010100010001010111100101000010001122121211112122222221222112121221121122111212221221111111121222112212211111111111111111111111111", "positions_angstrom": [[7.878, 2.486, 12.497], [0.514, 7.755, 7.88], [7.578, 5.099, 5.919], [5.448, 2.96, 7.273], [0.32, 10.053, 10.441], [6.96, 9.418, 5.701], [0.777, 8.36, 15.797], [8.312, 2.776, 11.026], [2.703, 0.523, 9.304], [1.35, 4.02, 5.334], [1.679, 9.74, 12.688], [0.034, 3.964, 6.319], [1.39, 1.516, 9.279], [2.986, 1.526, 12.714], [3.249, 5.728, 5.565], [6.077, 6.374, 8.172], [7.47, 6.648, 5.345], [10.013, 6.083, 9.755], [0.026, 1.018, 9.912], [3.808, 7.034, 6.329], [8.642, 5.354, 13.989], [9.807, 2.107, 10.794], [5.039, 7.69, 5.5], [8.149, 8.621, 11.472], [1.592, 5.099, 11.474], [8.009, 9.686, 10.145], [7.417, 1.86, 9.97], [4.932, 5.193, 10.546], [6.71, 7.757, 7.605], [0.316, 5.029, 7.51], [7.678, 0.466, 9.264], [3.104, -0.023, 12.332], [4.504, 6.445, 7.703], [2.979, 3.756, 7.406], [9.416, 5.436, 12.5], [3.218, -0.018, 10.706], [5.566, 4.735, 11.933], [4.164, 3.02, 8.23], [8.957, 5.73, 10.96], [8.058, 7.097, 10.962], [4.05, 3.232, 5.082], [2.041, 6.108, 9.104], [5.555, 2.891, 5.666], [0.662, 9.003, 11.672], [9.461, 0.794, 8.513], [3.743, 1.508, 8.638], [9.966, 0.881, 6.983], [4.409, 9.744, 12.897], [0.534, 10.145, 6.671], [2.902, 4.169, 5.814], [2.411, 9.718, 8.41], [6.053, 6.04, 9.714], [6.595, 4.036, 5.154], [8.287, 4.303, 10.495], [0.008, 2.388, 6.706], [6.928, 9.022, 12.403], [5.936, 8.852, 14.853], [1.329, 6.574, 13.719], [1.464, 7.756, 11.042], [0.559, 6.25, 8.521], [9.084, 4.483, 5.753], [5.931, 9.72, 13.506], [1.488, 8.949, 7.324], [4.47, 3.932, 9.572], [8.576, 0.774, 6.173], [6.12, 1.372, 5.491], [6.996, 5.216, 7.454], [7.029, 0.372, 6.427], [2.224, 6.358, 10.693], [2.605, 8.134, 6.438], [6.599, 0.377, 8.052], [6.583, 7.89, 5.981], [4.995, 3.216, 16.204], [3.111, 8.74, 19.96], [6.549, 5.22, 23.585], [1.63, -0.028, 21.779], [4.346, 3.482, 19.541], [2.741, 8.719, 22.061], [0.427, 1.538, 19.574], [9.407, 3.471, 21.58], [8.563, 9.13, 16.515], [1.666, 5.242, 18.097], [7.154, 5.928, 13.749], [9.612, 3.509, 19.441], [4.107, 1.722, 23.549], [1.879, 8.645, 17.435], [0.154, -0.031, 23.166], [4.16, -0.027, 21.585], [9.355, 1.722, 23.54], [2.744, 1.722, 22.07], [7.991, 5.22, 22.057], [9.354, 5.225, 23.536], [6.55, 8.715, 23.585], [5.447, 1.616, 19.792], [1.298, 1.72, 23.593], [5.405, -0.034, 23.17], [4.157, 3.469, 21.586], [0.37, 8.909, 19.166], [9.021, 1.102, 15.044], [6.876, 3.468, 21.778], [4.272, 7.025, 19.493], [5.404, 6.967, 23.163], [0.678, 3.33, 17.952], [5.405, 3.468, 23.171], [7.993, 1.719, 22.063], [8.272, 5.161, 19.935], [2.99, 5.113, 19.888], [1.627, 3.47, 21.78], [2.956, 6.916, 18.011], [5.607, 8.539, 19.486], [9.404, 6.969, 21.574], [6.877, -0.032, 21.776], [0.253, 5.21, 19.62], [0.69, 0.333, 17.009], [6.998, 1.719, 18.363], [0.152, 3.47, 23.168], [7.116, 8.661, 17.881], [2.741, 5.222, 22.063], [1.296, 5.222, 23.587], [9.408, -0.026, 21.578], [0.457, 6.87, 17.827], [4.155, 6.967, 21.579], [6.55, 1.716, 23.589], [4.499, -0.204, 19.447], [5.76, 3.302, 18.112], [2.945, 0.081, 18.069], [9.702, -0.085, 19.554], [8.272, 1.775, 19.997], [2.888, 1.903, 19.89], [8.136, 6.831, 18.028], [6.071, -0.055, 17.97], [0.152, 6.969, 23.16], [8.3, 8.824, 19.749], [1.624, 6.97, 21.768], [4.107, 8.718, 23.536], [7.991, 8.719, 22.055], [6.967, 5.16, 18.008], [8.774, 0.711, 17.89], [6.875, 6.969, 21.768], [1.299, 8.717, 23.585], [9.651, 6.978, 19.359], [9.356, 8.72, 23.531], [4.105, 5.222, 23.541], [3.213, 3.284, 17.802], [1.077, 3.404, 13.729], [5.503, 5.38, 19.385], [5.72, 7.414, 17.12], [5.781, 3.441, 14.26], [9.632, 8.754, 12.171], [0.616, 6.679, 15.369], [1.818, 1.748, 18.252], [2.701, 2.696, 13.957], [1.546, 5.364, 16.068], [4.562, 6.439, 14.366], [6.64, 2.007, 16.181], [6.47, 0.701, 13.767], [3.399, 4.308, 13.518], [5.571, 5.138, 13.674], [9.511, 0.082, 16.386], [1.742, 4.979, 13.221], [3.351, 2.199, 15.449], [5.848, 4.974, 16.328], [9.438, 6.26, 15.055], [8.517, 3.848, 14.589], [4.824, 7.699, 15.601], [3.415, 8.568, 16.084], [3.814, 6.33, 10.903], [7.55, 2.185, 14.425], [8.255, 3.543, 17.963]]}, "run_times": ["melt and quench of 2 cells with the learned potential PET-MAD, 64 runs (169 atoms): 2,138 to 6,758 s each on 4 vCPUs (AMD EPYC, Intel Xeon).", "r²SCAN relaxation, 127 runs (169 atoms): 109 to 902 s each on 16 vCPUs (AMD EPYC, Intel Xeon).", "HSE06 single point, 4 runs (169 atoms): 449 to 876 s each on 16 vCPUs (AMD EPYC, Intel Xeon)."]}